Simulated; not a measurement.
{"formula": "LaScAl", "space_group": "P4/nmm", "property": "orbital make-up of the electronic states", "method": {"name": "r²SCAN, with Löwdin's projections of the states", "program": "our DFT code", "known_error": "In our tests on 61 crystals, our DFT code and VASP agreed within 0.05 eV on a centre and 1 point on a share nine times in ten, but another choice of orbitals often changes a share by 10 to 60% of itself, and typically moves a centre by 0.1 eV, or by 0.3 for an early metal's d and 0.7 for a metal's p."}, "notes": ["Our DFT code projects the states on free atoms' orbitals, made orthogonal by Löwdin's method, and our own script averages over energy, so counts and shares are approximate.", "A shell's centre is the mean energy of the middle 80% of its filled states, over all its element's atoms, and its marks are the means around their 10% and 90% points. Its count includes its share of the bonds, so a formally empty shell has one too.", "Energies are from the Fermi level, and states are counted down to −12 eV, or −17 for La 5d, Sc 3d and Al 3p. A shell may have gaps between its marks, so its centre is a mean and needn't be a level. Weight in a distant band can pull a mark far out, and the centre too.", "Densities of states are of both spins, and are converged to about 5%, except beside narrow peaks and in dips. Those at the Fermi level are averaged over about 0.1 eV, so beside a steep edge they take in its tail.", "The rest of the states lies in shells that aren't named, such as most elements' outer s, or in no orbital, as between the atoms. Most metals' empty p shells aren't projected on, so their neighbours' counts and shares take in part of that weight.", "The d shells of La and Sc are wide enough to take in part of the neighbours' states, so their weight in the filled states and at the Fermi level can be too high.", "The f shell of La is empty in the free atom, so its count is mixed in from other states, and its weight in the filled states and at the Fermi level depends much on the projection.", "The remaining notes are on the crystal's structure and ground state.", "r²SCAN can give a metal moments that are too large, or that the real one lacks, and can choose the wrong order."], "caution": "The crystal's structure or ground state is in some doubt; see the notes after the results.", "structure": {"origin_choice": 2, "cell": {"a": 3.555, "c": 12.624}, "sites": [["La", "2c", 0.25, 0.25, 0.137], ["Sc", "2c", 0.25, 0.25, 0.4234], ["Al", "2c", 0.25, 0.25, 0.6971]], "relaxed_in": "r²SCAN", "starting_structure": "a calculated one from the Alexandria database"}, "values": {"filled_shells": {"La 5d": {"electrons_per_atom": 2.3, "centre_eV": -1.21, "lower_mark_eV": -3.8, "upper_mark_eV": -0.2}, "La 4f": {"electrons_per_atom": 0.1, "centre_eV": -0.86, "lower_mark_eV": -2.8, "upper_mark_eV": -0.1}, "Sc 3d": {"electrons_per_atom": 1.8, "centre_eV": -1.3, "lower_mark_eV": -3.6, "upper_mark_eV": -0.3}, "Al 3p": {"electrons_per_atom": 2.2, "centre_eV": -1.89, "lower_mark_eV": -4.2, "upper_mark_eV": -0.6}}, "states_at_the_fermi_level_per_eV_per_atom": 0.74, "mean_states_per_eV_per_atom_in_ranges_from_the_fermi_level": {"−1.5 to 0 eV": 0.92, "−0.3 to 0 eV": 0.84, "0 to 0.3 eV": 0.71, "0 to 1.5 eV": 1.22}, "shares_at_the_fermi_level_percent": {"La 5d": 49, "Sc 3d": 21, "Al 3p": 13, "La 4f": 5, "the rest": 12}, "states_at_the_fermi_level_per_eV_per_atom_of_its_element": {"La 5d": 1.08, "La 4f": 0.12, "Sc 3d": 0.46, "Al 3p": 0.3}}, "ground_state": {"method": "r²SCAN", "program": "our DFT code", "energy_above_hull_meV_per_atom": 82, "magnetic_order": "ferromagnetic", "kind_of_order_is_decided_in_this_method": false}, "notes_on_the_results": {"notes": ["Within 1.5 eV of the Fermi level the density of states, per eV and atom and averaged over about 0.1 eV, is highest (1.73) at +0.70 eV. Within 1.5 eV of the Fermi level it is lowest (0.67) at −0.95 eV.", "The remaining notes are on the crystal's structure and ground state.", "The magnetic order is undecided, since the lowest states are too close to rank with confidence."]}, "run_times": {"this_property": ["Our DFT code, r²SCAN single point with density of states (6 atoms, 300 k-points, 2,166-point k-mesh for the density of states, spin-polarised): 47 s on 16 vCPUs (Intel Xeon)."]}}